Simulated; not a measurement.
{"formula": "LiPd2Tl", "space_group": "I4/mmm", "property": "surface energy and work function", "of": {"face": "(1 0 1)", "terminations": ["Li, with Pd at 0.91 Å beneath it as cut", "Pd, with Tl at 0.91 Å beneath it as cut"]}, "method": {"name": "r²SCAN on a slab", "program": "dft", "known_error": "In our r²SCAN tests, work functions were 0.2 eV too low on average and up to 0.7 (37 faces of 16 crystals), and five elements' mean surface energies within 21% of measurement; compounds' are untested."}, "notes": ["The surface stress is rough: in our test on one face of a metal, it went from 0.8 to 1.9 N/m with the mesh and the thickness.", "The cut breaks 22.5 Li–Pd (2.80 Å), 11.3 Li–Tl (2.94 Å), 11.3 Pd–Pd (2.94 Å) and 11.3 Pd–Tl (2.80 Å) bonds per nm², for the two new faces together.", "The slab's two sides differ, so its energy and stress are their means, and any pair of numbers is in the order of the terminations.", "The slab is bare and stoichiometric. A learned potential (PET-OMat) chose its cut and starting positions, from which r²SCAN relaxed it, with its middle held. A reconstruction may have been missed, and no other thickness was tried.", "The values leave out spin–orbit coupling."], "caution": "The crystal's structure or ground state is in some doubt; see the notes after the results.", "values": {"mean_surface_energy_J_per_m2": 1.03, "work_function_eV": [2.8, 4.43], "mean_tensile_surface_stress_averaged_over_directions_N_per_m": -0.4, "outer_atoms_move_out_from_slab_middle_A": [{"Li": -0.1}, {"Pd": -0.36}]}, "structure": {"cell": {"a": 4.153, "c": 7.486}, "sites": [["Li", "2a", 0, 0, 0], ["Pd", "4d", 0, 0.5, 0.25], ["Tl", "2b", 0, 0, 0.5]], "relaxed_in": "r²SCAN", "starting_structure": "a calculated one from the Materials Project", "slab": {"atoms": 16, "thickness_A": 14.5, "surface_cell": {"a": 4.15, "b": 4.76, "gamma": 115.9}}}, "ground_state": {"method": "r²SCAN", "program": "dft", "energy_above_hull_meV_per_atom": 0, "magnetic_order": "none"}, "notes_on_the_results": {"notes": ["Another cut of this face gives 1.03 J/m².", "The remaining notes are on the crystal's structure and ground state.", "Learned potentials relaxed some other structures of this formula and put them higher, and DFT didn't calculate them, so one may still be lower."]}, "run_times": {"this_property": ["The learned potential PET-OMat, first guess at the structure, which DFT may not use (4 atoms): 13 s on 4 vCPUs (AMD EPYC).", "The learned potential PET-OMat, screening and relaxations of candidate slabs, 3 runs (at most 112 atoms): from 30 s (1 face) to 1.8 min (13 faces) on 16 vCPUs (Intel Xeon), summing to 2.9 min.", "r²SCAN relaxation in a fixed cell, 4 runs (cell with vacuum): from 21 s (16 atoms, 81 k-points, 4 steps) to 40 s (32 atoms, 45 k-points, 4 steps) on 16 vCPUs (AMD EPYC), summing to 2.2 min.", "r²SCAN single point, 5 runs: from 18 s (8 atoms, 1,800 k-points) to 48 s (32 atoms, 98 k-points, cell with vacuum) on 16 vCPUs (AMD EPYC), summing to 2.7 min.", "r²SCAN single point, 3 runs: from 27 s (4 atoms, 3,528 k-points) to 46 s (8 atoms, 1,764 k-points) on 4 vCPUs (AMD EPYC), summing to 1.9 min.", "Together these used 2.2 vCPU-hours.", "These runs were for 4 cuts of its faces together."]}}